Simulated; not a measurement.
{"formula": "La6Ge2Te3Se", "space_group": "C2/m", "property": "electric field gradients and quadrupole couplings", "method": {"name": "r²SCAN+rVV10", "program": "dft", "known_error": "In our tests on 74 crystals, 83 quadrupole couplings of various elements lay typically 10% from the measured ones, and within 25% four times in five, though small ones can be far off."}, "notes": ["The gradients are for atoms at rest. Vzz is the tensor's principal value of largest size. A coupling is the size of eQVzz/h, for the isotope's tabulated quadrupole moment Q (Stone, IAEA, INDC(NDS)-0833, 2021). A site's number counts its element's sites in the structure's order.", "Spin–orbit coupling is left out, which can move the gradients at and beside Te. In our tests it moved some heavy elements' by next to nothing, and Bi's in Bi₂Se₃ by over half."], "caution": "Some of these results are doubtful; see the notes after them.", "structure": {"cell": {"a": 19.65, "b": 4.459, "c": 9.03, "beta": 104.49}, "sites": [["La", "4i", 0.1642, 0, 0.6008], ["La", "4i", 0.1724, 0, 0.069], ["La", "4i", 0.4923, 0, 0.2571], ["Ge", "4i", 0.3348, 0, 0.1702], ["Te", "2a", 0, 0, 0], ["Te", "4i", 0.3353, 0, 0.6664], ["Se", "2c", 0, 0, 0.5]], "relaxed_in": "r²SCAN+rVV10", "starting_structure": "a calculated one from the Alexandria database"}, "values": {"sites": {"La1": {"Vzz_1e21_V_per_m2": 6.41, "asymmetry": 0.12, "Vzz_axis": "along its bonds to Se and Te", "isotope": "139La", "quadrupole_coupling_size_MHz": 31.9, "highest_NQR_line_MHz": 6.83}, "La2": {"Vzz_1e21_V_per_m2": 0.99, "asymmetry": 0.57, "Vzz_axis": "at 61° to its shortest bond (to Ge)", "isotope": "139La", "quadrupole_coupling_size_MHz": 4.93, "highest_NQR_line_MHz": 1.02}, "La3": {"Vzz_1e21_V_per_m2": -6.3, "asymmetry": 0.01, "Vzz_axis": "along its bonds to Ge and Te", "isotope": "139La", "quadrupole_coupling_size_MHz": 31.4, "highest_NQR_line_MHz": 6.73}, "Ge": {"Vzz_1e21_V_per_m2": 0.83, "asymmetry": 0.79, "isotope": "73Ge", "quadrupole_coupling_size_MHz": 3.95, "highest_NQR_line_MHz": 0.624}, "Te1": {"Vzz_1e21_V_per_m2": 1.62, "asymmetry": 0.49}, "Te2": {"Vzz_1e21_V_per_m2": -1.06, "asymmetry": 0.49}, "Se": {"Vzz_1e21_V_per_m2": -1.4, "asymmetry": 0.07}}}, "ground_state": {"method": "r²SCAN+rVV10", "program": "dft", "energy_above_hull_meV_per_atom": 9, "magnetic_order": "none"}, "notes_on_the_results": {"notes": ["At Ge, Te1, Te2 and Se, a coarser mesh of k-points may change the gradient by up to a quarter, or by 0.04 × 10²¹ V/m² where it is small."]}, "run_times": {"this_property": ["r²SCAN+rVV10 single point with electric field gradients, 2 runs (12 atoms): 22 s (270 k-points) and 41 s (525 k-points) on 16 vCPUs (AMD EPYC)."]}}